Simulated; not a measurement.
{"formula": "Na3Y2TiTe6", "space_group": "C2/m", "property": "orbital make-up of the electronic states", "method": {"name": "r²SCAN+rVV10, with Löwdin's projections of the states", "program": "our DFT code", "known_error": "In our tests on 61 crystals, our DFT code and VASP agreed within 0.05 eV on a centre and 1 point on a share nine times in ten, but another choice of orbitals often changes a share by 10 to 60% of itself, and typically moves a centre by 0.1 eV, or by 0.3 for an early metal's d and 0.7 for a metal's p."}, "notes": ["Our DFT code projects the states on free atoms' orbitals, made orthogonal by Löwdin's method, and our own script averages over energy, so counts and shares are approximate.", "A shell's centre is the mean energy of the middle 80% of its filled states, over all its element's atoms, and its marks are the means around their 10% and 90% points. Its count includes its share of the bonds, so a formally empty shell has one too.", "Energies are from the valence-band top, and states are counted down to −17 eV. A shell may have gaps between its marks, so its centre is a mean and needn't be a level. Weight in a distant band can pull a mark far out, and the centre too.", "The shares of the highest filled and the lowest empty state are means over any states that are degenerate with them. Those within 0.3 eV can differ, since a flatter band nearby can outweigh that state.", "The rest of the states lies in shells that aren't named, such as most elements' outer s, or in no orbital, as between the atoms. Most metals' empty p shells aren't projected on, so their neighbours' counts and shares take in part of that weight.", "The d shell of Y is wide enough to take in part of the neighbours' states, so its weight in the filled states can be too high.", "These states are calculated without spin–orbit coupling, which would split Te 5p.", "The remaining notes are on the crystal's structure and ground state.", "Without a U, the gap in r²SCAN+rVV10 of a compound with moments on an open d shell can be several times too narrow.", "r²SCAN+rVV10 can choose the wrong magnetic order, or give one to a crystal that really has none."], "structure": {"cell": {"a": 7.449, "b": 12.923, "c": 7.818, "beta": 108.38}, "sites": [["Na", "2a", 0, 0, 0], ["Na", "4g", 0, 0.3273, 0], ["Y", "4h", 0, 0.1679, 0.5], ["Ti", "2d", 0, 0.5, 0.5], ["Te", "4i", 0.2627, 0, 0.7262], ["Te", "8j", 0.2359, 0.3418, 0.7301]], "relaxed_in": "r²SCAN+rVV10", "starting_structure": "a calculated one from the Alexandria database"}, "values": {"filled_shells": {"Y 4d": {"electrons_per_atom": 1.9, "centre_eV": null, "lower_mark_eV": null, "upper_mark_eV": -1.5}, "Ti 3d": {"electrons_per_atom": 2.6, "centre_eV": -1.65, "lower_mark_eV": -4.2, "upper_mark_eV": -0.1}, "Te 5s": {"electrons_per_atom": 1.8, "centre_eV": -10.76, "lower_mark_eV": -11.2, "upper_mark_eV": -10.0}, "Te 5p": {"electrons_per_atom": 4.8, "centre_eV": -2.34, "lower_mark_eV": -3.7, "upper_mark_eV": -1.1}}, "shares_within_0.3_eV_of_the_valence_band_top_percent": {"Ti 3d": 78, "Te 5p": 16, "Y 4d": 3, "the rest": 3}, "shares_within_0.3_eV_of_the_conduction_band_bottom_percent": {"Ti 3d": 80, "Te 5p": 9, "Y 4d": 6, "the rest": 4}, "shares_of_the_highest_filled_state_percent": {"Ti 3d": 73, "Te 5p": 22, "Y 4d": 2, "the rest": 2}, "shares_of_the_lowest_empty_state_percent": {"Ti 3d": 69, "Y 4d": 17, "Te 5p": 7, "Te 5s": 1, "the rest": 7}}, "ground_state": {"method": "r²SCAN+rVV10", "program": "our DFT code", "energy_above_hull_meV_per_atom": 22, "magnetic_order": "antiferromagnetic"}, "notes_on_the_results": {"notes": ["Part of Y 4d lies far down, among the s bands, which pull its lower mark down to −9.3 eV, and can pull its centre too, which comes out at −3.01 eV, so neither is given as a value.", "The remaining notes are on the crystal's structure and ground state.", "Against the structure on which the magnetic orders were first compared, the lowest one's relaxation shifts atoms by up to 0.05 Å."]}, "run_times": {"this_property": ["Our DFT code, r²SCAN+rVV10 single point with density of states (24 atoms, 75 k-points, 324-point k-mesh for the density of states, spin-polarised): 5.8 min on 16 vCPUs (Intel Xeon)."]}}